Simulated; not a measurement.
{"formula": "Sc3ON2", "space_group": "Immm", "property": "plasma frequency and Fermi velocity", "method": {"name": "r²SCAN", "program": "The DFT code and BoltzTraP2 26.3.1", "known_error": "In our tests on 28 metals, its plasma frequencies missed the measured ones by 13% in the median and were mostly too high, most of all in the magnets Fe and FeSn, at 1.7 and 2.6 times the measured."}, "notes": ["BoltzTraP2 interpolated the bands from 454 irreducible k-points. The sums over the Fermi surface are at 300 K, without spin–orbit coupling. The plasma frequency is Drude's, unscreened. All electrons are taken to have one mean free path λ, which isn't calculated. Correlations that make electrons heavier are left out."], "values": {"plasma_frequency_eV": 5.12, "rms_fermi_velocity_1e5_m_per_s": 7.43, "resistivity_times_mean_free_path_1e-16_ohm_m2": 14.2, "lowest_plasma_frequency_eV": 4.8, "highest_plasma_frequency_eV": 5.41, "resistivity_times_mean_free_path_along_best_axis_1e-16_ohm_m2": 13.1, "resistivity_times_mean_free_path_along_worst_axis_1e-16_ohm_m2": 15.8}, "structure": {"cell": {"a": 3.164, "b": 4.473, "c": 9.504}, "sites": [["Sc", "2a", 0, 0, 0], ["Sc", "4i", 0, 0, 0.3273], ["O", "2d", 0.5, 0, 0.5], ["N", "4j", 0.5, 0, 0.1662]], "relaxed_in": "r²SCAN", "starting_structure": "a calculated one from the Alexandria database"}, "ground_state": {"method": "r²SCAN", "program": "dft", "energy_above_hull_meV_per_atom": 0, "magnetic_order": "none"}, "notes_on_the_results": {"notes": ["The plasma frequency is 5.41 eV along b, 5.13 along c and 4.80 along a, with a root mean square of 5.12. On their own k-mesh, these sums have 0.20 states per eV and atom at the Fermi level.", "The resistivity times λ is 13.1 × 10⁻¹⁶ Ω m² along b, 14.0 along c and 15.8 along a, with a harmonic mean of 14.2."]}, "run_times": {"this_property": ["r²SCAN single point with band energies, 3 runs (6 atoms, 648 k-points): from 9 s (bands at 192 k-points) to 17 s (bands at 454 k-points) on 4 vCPUs (AMD EPYC), summing to 38 s.", "BoltzTraP2, band interpolation and Boltzmann transport, 2 runs (6 atoms, 3 bands): 8 s (192 irreducible k-points) and 10 s (454 irreducible k-points) on 4 vCPUs (AMD EPYC).", "Together these used 3.7 vCPU-minutes."]}}